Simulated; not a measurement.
{"formula": "Sr2VN3", "space_group": "C2/c", "property": "point defect", "of": {"defect": "La on Sr's site", "site": ["Sr", "8f", 0.2456, 0.1109, 0.4228]}, "method": {"name": "HSE06 supercell at one k-point, with the atoms held where r²SCAN left them after a search in PBEsol, and corrected for its size", "program": "VASP 6.6.1, with our DFT code for the band gap and the permittivities, and pydefect 0.10.1 for the correction", "known_error": "Twenty donors' levels were 0.13 eV from measured ones on average, but the eight deeper than 0.1 eV were 0.3 off and the worst 1.2."}, "notes": ["Charges from +1 to −1 were calculated, in a supercell of 72 atoms whose images lie 10.2 Å apart. There, at one mean-value k-point, away from Γ, VASP relaxed eleven defect structures with PBEsol, and then, with r²SCAN, the best at each charge that the defect held. A relaxation stops, often at its first step in the second functional, once it is predicted to gain under 4 meV more in the first or 8 meV in the second, and that gain is counted. One that runs out of steps may have up to 50 meV left. The size correction (after Kumagai and Oba) uses a static permittivity of 15 to 25 by axis. Of two sites it is on the one that is lowest at a charge of +1, by 0.34 eV in PBEsol. Its other charges were started only there, and on another site its levels may differ.", "Only the nearest neighbours are listed, so longer bonds may be left out.", "The remaining notes are on the crystal's structure and ground state.", "The gap in r²SCAN is typically 20 to 30% too narrow, by our tests."], "caution": "Some of these results are doubtful; see the notes after them.", "structure": {"cell": {"a": 5.703, "b": 10.987, "c": 12.296, "beta": 90.75}, "sites": [["Sr", "8f", 0.2456, 0.1109, 0.4228], ["Sr", "8f", 0.2464, 0.1973, 0.8539], ["V", "8f", 0.2449, 0.4978, 0.3359], ["N", "4e", 0, 0.0237, 0.25], ["N", "4e", 0, 0.5516, 0.25], ["N", "8f", 0.2239, 0.3399, 0.3666], ["N", "8f", 0.2394, 0.0894, 0.0467]], "relaxed_in": "r²SCAN", "starting_structure": "a calculated one from the Materials Project"}, "values": {"host_band_gap_eV": 2.54, "stable_charges": [1, 0], "further_charges_may_be_stable": true, "transition_levels": [{"charges": "+1/0", "above_valence_band_eV": null, "below_conduction_band_eV": null}]}, "ground_state": {"method": "r²SCAN", "program": "our DFT code", "energy_above_hull_meV_per_atom": 0, "magnetic_order": "none"}, "notes_on_the_results": {"notes": ["VASP then ran HSE06 on two of the defect's structures and on the perfect cell, with the atoms held. Those are the states that were stable in r²SCAN or might become so, with any other spin that lay lowest in PBEsol but that neither of the two could hold, and the hybrid hasn't tested any other charge. The valence-band top is the perfect cell's highest level, moved by r²SCAN's step from its k-point to the true top, and the gap of 2.5 eV is HSE06's by our DFT code.", "A carrier is widely spread in the hybrid. In so small a cell its exchange with itself and the size correction then make its level too deep, so that isn't settled.", "As the Fermi level rises through the gap, the defect's charge goes from +1 to 0. (+1/0) isn't settled, and came out 2.27 eV above the valence-band top and 0.26 eV below the conduction-band bottom. No negative state was found to be stable in the gap.", "Counting from the valence-band top, the study from r²SCAN's energies, in the same gap, has (+1/0) shallow, about 0.034 eV from the conduction-band bottom by a hydrogen-like model.", "At a charge of +1, it has 7 N at 2.53 to 2.91 Å, where Sr had 7 N at 2.61 to 2.97 Å. At a charge of 0, with one unpaired electron and 68% of the atoms' spin on six V, it has 7 N at 2.51 to 2.89 Å, where Sr had 7 N at 2.61 to 2.97 Å.", "At a charge of 0 a carrier has a wide orbital, which in so small a cell gains up to 0.11 eV too much by exchange with itself, so it may be bound that much less.", "Where La has a partly filled d or f shell, its levels are less sure, since its structures and spins come from semilocal functionals, and a hybrid too can misplace such a shell. At a charge of −1 the extra electrons spread widely from each of the search's usual starting structures that settled in PBEsol, whose conduction band lies too low. So four distorted starting structures were relaxed again at a k-point where that band lies 0.28 eV higher. None gave a settled structure with those electrons localised in the gap. A DX centre isn't ruled out.", "HSE06 often makes so wide a gap too narrow, by a few tenths of an eV or, in the widest, by over 2 eV, so levels may lie further from one edge or both than is given, and one just inside the true gap may be missed."]}, "run_times": {"this_property": ["Our DFT code, r²SCAN single point (24 atoms, 30 k-points): 16 s on 4 vCPUs (AMD EPYC).", "Our DFT code, HSE06 single point with band energies (24 atoms, 30 k-points, bands at 5 k-points): 4.6 min on 16 vCPUs (AMD EPYC).", "Our DFT code, r²SCAN single point with band energies (24 atoms, 75 k-points, bands at 4 k-points): 12 s on 16 vCPUs (AMD EPYC).", "Our DFT code, r²SCAN DFPT Γ-point phonons, permittivity and Born charges with their ground state (24 atoms, 48 k-points, further k-points of its own for the field's response): 99 s on 16 vCPUs (AMD EPYC).", "pydefect, finite-size charge corrections, 16 runs: 2 to 3 s each on 4 vCPUs (AMD EPYC), summing to 34 s.", "Its runs, timed or not, include those on the perfect crystal, and the semilocal search for the defect's structures."]}}